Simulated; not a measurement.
{"material": "amorphous SiO₂/largely crystalline HfO₂ with an oxide layer of 75% La and 25% Ac", "family": "dipole layers between amorphous silica and largely crystalline hafnia", "design": {"dopant": "Ac", "codopant": "La", "share": 75}, "added_cations_1e14_per_cm2": {"Ac": 1.81, "La": 5.44}, "method": "Learned potentials made this structure. NEP89 quenched the two films, and PET-MAD relaxed them, and then, with every mass set to 25 u, melted the middle of the stack at 5000 K, held it at 3200 K for 4.5 ps, cooled it to 1400 K in 9 ps and then to 100 K, and relaxed it. r²SCAN at 500 eV (PAW, Γ point, dipole correction) then relaxed it for up to 12 steps, towards 0.12 eV/Å. Atoms tagged 0 stayed where the potentials put them, and those tagged 2 moved as one body. The undoped stacks' and crystalline oxides' values were calculated beforehand in the DFT code, with the same PAW files. A threshold shift is the vacuum step of a blank, which is the same stack with a layer of HfO₂, less this stack's.", "check_against_measurements": "This method missed its check: for six elements, differences between mean shifts were 0.32 V off, where 0.25 was allowed and predicting no change gives 0.44. That supports a large change's direction, and not its size. The other quantities are unchecked. No measured shift was compared for Ac.", "limits": "There is no silicon channel, gate metal or fixed charge, and the layer was put at the interface by hand. The potentials have no explicit long-range electrostatics. PET-MAD's energies favour large dipoles more than r²SCAN's do, so it probably exaggerates differences between layers. The slab's free faces can set its gap. The melt's height is fixed by an assumed volume for each oxide, which the added thickness mostly repeats.", "note": "This is one small glass. Its step scatters from glass to glass by 0.6 to 1.2 V, depending on the layer, so only the mean of many is a prediction. A state's shares are as the DFT code divides it among the atoms, and another division would give other shares.", "zero_of_the_shifts": "The blank only adds HfO₂ to HfO₂, which should shift nothing, yet its vacuum step lies 0.26 ± 0.05 V from that of the stack with no layer, for an unknown cause. So the zero of these shifts is unsure by about that much, and those from the blank were mostly more negative than the measured ones.", "threshold_shift_of_all_cells_V": {"mean": -0.598, "standard_error": 0.068, "cells": 128, "mean_from_the_stack_with_no_layer": -0.333}, "r2SCAN": {"vacuum_step_hafnia_less_silica_eV": -0.265, "slab_gap_eV": 4.139, "highest_filled_state_shares": {"O": 0.91, "Si": 0.0, "Hf": 0.01, "La": 0.06, "Ac": 0.02}, "lowest_empty_state_shares": {"O": 0.59, "Si": 0.13, "Hf": 0.06, "La": 0.2, "Ac": 0.02}, "threshold_shift_V": -1.285, "largest_force_left_eV_per_angstrom": 0.119, "dopants": {"Ac": {"effective_coordination_number": 5.51, "oxygen_bond_angstrom": 2.501, "share_of_its_oxygens_on_Si": 0.6, "share_of_its_oxygens_on_Hf": 0.1}, "La": {"effective_coordination_number": 5.46, "oxygen_bond_angstrom": 2.427, "share_of_its_oxygens_on_Si": 0.4, "share_of_its_oxygens_on_Hf": 0.52}}, "Si_O_Si_bridges": 41, "oxygens_on_one_Si": 14, "O_O_bonds": 0}, "structure_from_the_learned_potentials": {"cell_angstrom": [10.5, 10.5, 30.0], "elements": "O O Si O O O O O O O Si O O O Si Si O O Si Si O O Si Si O O Si O Si Si O Si Si Si Si Si O Si Si O Si O Si O O O O O Si O O O O O O Si O O O O O O O Si O O Si O O O O O Hf O O Hf O O O O O Hf Hf Hf O Hf O O O O Hf O O O Hf O O Hf Hf O O O O O O O Hf O O O Hf Hf Hf O O O O O O O O Hf O O O Hf Hf Hf O Hf O Hf O O Hf O O O O Hf Hf Hf O O La O La Ac O La O O Ac O O La O O La O La O O O", "tags": "01011101001011010000100101111100011100000000010100001111011111011111100021121221221111222221221111221121121221112112212122112112122221121122122111111111111111111111", "positions_angstrom": [[8.918, 8.432, 8.672], [8.874, 0.48, 16.717], [9.775, 1.052, 7.438], [7.877, 10.206, 10.26], [9.606, 8.68, 11.464], [1.154, 9.962, 10.245], [4.837, 8.443, 8.27], [5.177, 7.834, 20.407], [6.283, 1.078, 8.886], [0.777, 1.049, 6.851], [8.412, 8.046, 12.444], [5.702, 6.305, 5.842], [0.213, 1.48, 11.591], [4.626, 6.673, 10.28], [7.134, 6.383, 6.714], [1.453, 1.677, 12.667], [3.78, 4.45, 5.587], [2.109, 9.531, 5.726], [1.842, 8.138, 6.568], [5.511, 2.351, 8.24], [7.484, 7.759, 11.062], [2.535, 3.349, 7.54], [4.111, 5.93, 6.238], [8.956, 3.701, 10.786], [6.579, 3.515, 8.018], [1.007, 1.352, 14.148], [0.628, 0.97, 10.104], [2.346, 5.779, 11.975], [5.55, 2.159, 15.768], [8.52, 8.746, 10.196], [4.159, 5.885, 7.861], [8.142, 3.76, 7.74], [2.794, 3.078, 9.11], [9.977, 4.234, 16.018], [1.625, 4.403, 11.417], [8.451, 5.253, 13.507], [8.94, 2.442, 7.139], [2.239, 0.499, 6.424], [9.228, 8.556, 7.082], [8.087, 7.658, 6.312], [5.133, 6.892, 8.705], [8.111, 5.044, 6.714], [3.501, 2.99, 6.276], [4.367, 2.756, 9.309], [4.866, 2.257, 6.766], [0.008, 4.193, 11.099], [2.849, 6.98, 5.919], [4.693, 4.58, 11.93], [3.508, 9.333, 8.6], [3.264, 0.193, 7.706], [6.653, 6.576, 8.256], [2.259, 8.384, 8.136], [2.495, 8.553, 12.118], [9.058, 6.712, 13.128], [0.918, 4.881, 16.371], [2.454, 9.807, 11.196], [0.204, 7.961, 6.624], [2.358, 4.338, 9.98], [5.96, 1.026, 11.576], [4.486, 6.987, 13.015], [2.639, 0.669, 12.121], [9.588, 4.643, 14.479], [8.663, 4.085, 9.25], [7.018, 1.03, 10.375], [3.699, 9.751, 10.148], [8.218, 4.408, 12.08], [4.077, 6.06, 11.741], [1.85, 1.873, 9.592], [6.987, 5.168, 14.119], [9.102, 10.183, 6.829], [2.8, 1.732, 5.494], [9.939, 0.973, 9.058], [10.283, 7.903, 24.08], [10.114, 2.448, 18.945], [3.374, 5.03, 18.582], [6.783, 2.655, 24.082], [1.627, 5.058, 20.87], [1.536, 3.948, 24.454], [3.283, 1.18, 22.693], [5.952, 7.053, 17.432], [10.281, 9.154, 22.496], [3.283, 2.654, 24.08], [5.044, 1.128, 19.127], [10.181, 9.042, 20.336], [0.097, 10.062, 18.735], [8.491, 6.074, 18.577], [8.533, 1.509, 24.506], [3.283, 6.431, 22.694], [6.784, 6.43, 22.694], [8.532, 9.198, 24.454], [8.533, 5.318, 22.982], [6.311, 10.016, 18.565], [10.284, 6.432, 22.69], [1.532, 1.507, 24.504], [1.421, 1.071, 19.192], [8.513, 4.629, 20.762], [8.501, 10.225, 20.87], [10.468, 3.923, 20.385], [3.283, 7.904, 24.081], [5.033, 1.508, 24.506], [8.768, 4.416, 17.124], [9.144, 7.191, 17.13], [10.282, 1.181, 22.694], [1.711, 1.038, 17.059], [3.438, 7.778, 18.594], [5.034, 6.758, 24.506], [4.942, 6.38, 19.017], [6.782, 9.153, 22.498], [10.282, 3.905, 22.5], [5.746, 8.658, 15.328], [6.802, 9.157, 20.32], [8.476, 2.281, 17.553], [6.784, 7.903, 24.081], [1.372, 7.882, 20.139], [1.524, 2.558, 20.622], [5.029, 3.948, 24.455], [8.53, 3.95, 24.456], [3.171, 9.483, 14.688], [6.783, 1.181, 22.694], [4.955, 2.583, 20.547], [8.535, 6.757, 24.506], [5.033, 0.067, 22.981], [5.467, 1.351, 14.353], [7.012, 2.284, 19.03], [3.283, 3.904, 22.496], [3.215, 3.784, 20.352], [6.621, 3.792, 20.398], [1.532, 0.068, 22.979], [4.959, 5.094, 20.81], [5.033, 5.318, 22.982], [5.032, 9.198, 24.454], [8.532, 0.069, 22.981], [6.783, 3.903, 22.498], [1.509, 10.324, 20.875], [3.169, 8.887, 20.345], [1.531, 9.198, 24.452], [10.109, 2.617, 16.101], [6.668, 5.138, 18.918], [3.283, 9.152, 22.497], [10.283, 2.654, 24.082], [0.245, 0.555, 15.844], [1.532, 5.318, 22.982], [1.532, 6.758, 24.506], [10.311, 5.453, 19.057], [5.19, 6.205, 15.321], [8.042, 2.294, 10.838], [4.024, 9.315, 16.742], [5.107, 9.569, 13.198], [8.431, 7.799, 19.813], [7.936, 8.876, 16.226], [3.289, 10.386, 18.992], [0.095, 9.156, 15.383], [1.637, 7.755, 14.137], [3.167, 2.404, 18.775], [1.976, 3.215, 12.486], [2.692, 3.209, 16.702], [7.062, 2.506, 16.133], [7.688, 8.924, 13.547], [6.019, 3.098, 12.776], [5.132, 10.407, 20.842], [1.475, 6.679, 17.976], [4.796, 1.345, 16.972], [4.699, 3.576, 15.509], [3.025, 6.949, 15.949]]}, "structure_after_r2SCAN": {"cell_angstrom": [10.5, 10.5, 30.0], "elements": "O O Si O O O O O O O Si O O O Si Si O O Si Si O O Si Si O O Si O Si Si O Si Si Si Si Si O Si Si O Si O Si O O O O O Si O O O O O O Si O O O O O O O Si O O Si O O O O O Hf O O Hf O O O O O Hf Hf Hf O Hf O O O O Hf O O O Hf O O Hf Hf O O O O O O O Hf O O O Hf Hf Hf O O O O O O O O Hf O O O Hf Hf Hf O Hf O Hf O O Hf O O O O Hf Hf Hf O O La O La Ac O La O O Ac O O La O O La O La O O O", "tags": "01011101001011010000100101111100011100000000010100001111011111011111100021121221221111222221221111221121121221112112212122112112122221121122122111111111111111111111", "positions_angstrom": [[8.918, 8.432, 8.672], [8.66, 0.116, 16.591], [9.775, 1.052, 7.438], [7.914, 10.18, 10.237], [9.579, 8.543, 11.454], [1.134, 9.942, 10.242], [4.837, 8.443, 8.27], [4.905, 7.356, 20.306], [6.283, 1.078, 8.886], [0.777, 1.049, 6.851], [8.323, 7.97, 12.396], [5.702, 6.305, 5.842], [0.206, 1.442, 11.611], [4.603, 6.643, 10.259], [7.134, 6.383, 6.714], [1.465, 1.662, 12.664], [3.78, 4.45, 5.587], [2.109, 9.531, 5.726], [1.842, 8.138, 6.568], [5.511, 2.351, 8.24], [7.425, 7.721, 10.99], [2.535, 3.349, 7.54], [4.111, 5.93, 6.238], [8.906, 3.658, 10.778], [6.579, 3.515, 8.018], [1.104, 1.379, 14.18], [0.626, 0.961, 10.111], [2.272, 5.756, 11.91], [5.276, 1.832, 15.656], [8.505, 8.707, 10.188], [4.159, 5.885, 7.861], [8.142, 3.76, 7.74], [2.794, 3.078, 9.11], [9.683, 3.86, 15.892], [1.565, 4.372, 11.379], [8.274, 5.122, 13.466], [8.94, 2.442, 7.139], [2.239, 0.499, 6.424], [9.228, 8.556, 7.082], [8.087, 7.658, 6.312], [5.133, 6.892, 8.705], [8.111, 5.044, 6.714], [3.501, 2.99, 6.276], [4.367, 2.756, 9.309], [4.866, 2.257, 6.766], [-0.051, 4.154, 11.126], [2.849, 6.98, 5.919], [4.583, 4.454, 11.808], [3.508, 9.333, 8.6], [3.264, 0.193, 7.706], [6.653, 6.576, 8.256], [2.259, 8.384, 8.136], [2.573, 8.522, 12.049], [8.822, 6.627, 13.174], [0.653, 4.327, 16.352], [2.451, 9.798, 11.172], [0.204, 7.961, 6.624], [2.278, 4.337, 9.929], [5.962, 0.951, 11.543], [4.404, 6.813, 12.984], [2.63, 0.646, 12.107], [9.423, 4.49, 14.403], [8.663, 4.085, 9.25], [7.031, 0.99, 10.364], [3.697, 9.787, 10.125], [8.097, 4.359, 12.011], [4.016, 5.953, 11.675], [1.855, 1.86, 9.595], [6.821, 4.946, 14.082], [9.102, 10.183, 6.829], [2.8, 1.732, 5.494], [9.939, 0.973, 9.058], [9.953, 7.397, 23.962], [9.787, 2.052, 18.782], [3.06, 4.544, 18.464], [6.453, 2.149, 23.964], [1.308, 4.58, 20.746], [1.206, 3.442, 24.336], [2.953, 0.674, 22.575], [5.499, 6.599, 17.307], [9.952, 8.648, 22.378], [2.953, 2.147, 23.962], [4.697, 0.704, 19.027], [9.838, 8.576, 20.217], [-0.244, 9.62, 18.649], [8.208, 5.674, 18.413], [8.203, 1.003, 24.389], [2.953, 5.924, 22.577], [6.454, 5.924, 22.576], [8.202, 8.692, 24.336], [8.204, 4.811, 22.864], [5.926, 9.581, 18.452], [9.954, 5.926, 22.573], [1.202, 1.001, 24.387], [1.086, 0.612, 19.071], [8.191, 4.135, 20.675], [8.165, 9.764, 20.762], [10.135, 3.473, 20.265], [2.953, 7.398, 23.964], [4.703, 1.001, 24.388], [8.486, 4.024, 17.005], [8.98, 6.747, 16.975], [9.953, 0.675, 22.576], [1.289, 0.717, 16.966], [3.127, 7.303, 18.546], [4.704, 6.251, 24.388], [4.61, 5.896, 18.942], [6.452, 8.647, 22.38], [9.952, 3.398, 22.382], [5.709, 8.245, 15.213], [6.464, 8.706, 20.189], [8.166, 1.872, 17.431], [6.454, 7.396, 23.963], [1.03, 7.434, 20.016], [1.178, 2.085, 20.501], [4.699, 3.442, 24.337], [8.2, 3.444, 24.338], [3.061, 9.211, 14.735], [6.453, 0.674, 22.577], [4.65, 2.122, 20.456], [8.206, 6.251, 24.389], [4.703, -0.439, 22.864], [5.232, 1.086, 14.218], [6.683, 1.856, 18.886], [2.953, 3.398, 22.379], [2.886, 3.3, 20.248], [6.314, 3.344, 20.268], [1.202, -0.438, 22.861], [4.632, 4.611, 20.696], [4.703, 4.812, 22.864], [4.702, 8.692, 24.337], [8.202, -0.437, 22.864], [6.453, 3.396, 22.381], [1.204, 9.859, 20.76], [2.831, 8.451, 20.23], [1.201, 8.692, 24.335], [9.618, 2.253, 15.764], [6.386, 4.74, 18.822], [2.953, 8.646, 22.379], [9.953, 2.148, 23.964], [-0.023, 0.363, 15.594], [1.202, 4.812, 22.864], [1.202, 6.251, 24.389], [9.97, 5.045, 18.984], [4.911, 5.847, 15.206], [8.07, 2.229, 10.786], [3.999, 8.778, 16.741], [4.998, 9.341, 13.161], [8.098, 7.384, 19.636], [7.953, 8.508, 15.893], [2.951, 9.919, 18.833], [-0.223, 9.0, 15.005], [1.543, 7.594, 13.981], [2.863, 1.917, 18.698], [1.97, 3.197, 12.439], [2.472, 2.778, 16.596], [6.783, 2.173, 16.008], [7.61, 8.94, 13.416], [5.837, 2.929, 12.79], [4.764, 9.938, 20.725], [1.193, 6.213, 17.865], [4.497, 1.024, 16.841], [4.454, 3.26, 15.354], [2.722, 6.591, 15.846]]}, "run_times": ["melt and quench of 2 cells with the learned potential PET-MAD, 64 runs (164 atoms): 1,995 to 6,386 s each on 4 vCPUs (AMD EPYC, Intel Xeon).", "r²SCAN relaxation, 128 runs (164 atoms): 280 to 3,078 s each on 16 vCPUs (AMD EPYC, Intel Xeon).", "HSE06 single point, 4 runs (164 atoms): 790 to 1,304 s each on 16 vCPUs (AMD EPYC, Intel Xeon)."]}